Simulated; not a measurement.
{"formula": "EuGe(PO4)2", "space_group": "C2/m", "property": "magnetocrystalline anisotropy and orbital moments", "method": {"name": "r²SCAN with spin–orbit coupling, by second variation with a local stand-in for r²SCAN's exchange–correlation kernel in the spins' response, and then self-consistently", "program": "dft", "known_error": "On insulators of Gd and Eu in our tests, the results that passed our checks missed the measured anisotropy by up to 0.4 meV for each such atom."}, "notes": ["These values belong to the calculated collinear order, which may well not be the real one, and another order would have others.", "The finest k-mesh has 864 points, with 89 empty bands and a smearing of 0.05 eV.", "The remaining notes are on the crystal's structure and ground state.", "r²SCAN can make the volume of a compound of divalent Eu 5% too small.", "r²SCAN puts europium's filled 4f states too high, so the real gap may be much wider than r²SCAN's.", "r²SCAN can choose the wrong magnetic order, or give one to a crystal that really has none."], "caution": "Some of these results are doubtful; see the notes after them.", "values": {}, "structure": {"cell": {"a": 7.852, "b": 5.09, "c": 7.35, "beta": 94.34}, "sites": [["Eu", "2a", 0, 0, 0], ["Ge", "2c", 0, 0, 0.5], ["P", "4i", 0.3681, 0, 0.7071], ["O", "4i", 0.2319, 0, 0.5481], ["O", "4i", 0.3091, 0, 0.8976], ["O", "8j", 0.0182, 0.252, 0.3129]], "relaxed_in": "r²SCAN", "starting_structure": "a calculated one, made by putting other elements into a structure from the Materials Project or the Crystallography Open Database and relaxing it with the learned potential PET-OMat"}, "ground_state": {"method": "r²SCAN", "program": "dft", "energy_above_hull_meV_per_atom": 17, "magnetic_order": "ferromagnetic", "kind_of_order_is_decided_in_this_method": false}, "notes_on_the_results": {"notes": ["None of the figures below is given as a value, since it is an oxide, a chalcogenide or a halide of Eu with under 0.5 eV of gap in r²SCAN, which is often false, as semilocal functionals put Eu's filled f levels too high, and then spoils the anisotropy.", "Spin–orbit coupling is added to the collinear state by second variation, and then self-consistently. In r²SCAN the spin moments within atomic spheres are Eu 6.82 μB. The net spin moment gives μ₀M = 0.56 T. Without spin–orbit coupling, and on a rough k-mesh, the gap is about 0.5 eV. With the coupling, the narrowest in the self-consistent runs is 0.18 eV.", "The easiest direction comes out as [401]. Spins along b cost 0.243 meV per magnetic atom more, and along [−0.16 0 1], the hardest, 0.434. The barrier between the first two is K = 0.265 MJ/m³, to within about 0.004 from the k-points and their smearing.", "Orbital moments within atomic spheres, in second variation, with the spins along [401] and then along b, and positive where parallel to the atom's spin: Eu −0.011 and −0.006 μB.", "The remaining notes are on the crystal's structure and ground state.", "Going by its formulas, the lowest mixture of competing phases holds more trivalent Eu than the crystal does. r²SCAN binds that ion too weakly, and so puts the crystal too low against that mixture.", "The magnetic order is undecided, since the lowest states are too close to rank with confidence.", "The gap depends on the order: in r²SCAN and on the same k-points, another state, with opposed spins and no net moment, has a gap that is 0.05 eV wider."]}, "run_times": {"this_property": ["r²SCAN single point with force-theorem magnetic anisotropy, 2 runs (12 atoms, 108 k-points, spin-polarised): 10 s and 39 s (864-point k-mesh for the non-self-consistent bands) on 16 vCPUs (AMD EPYC).", "pymatgen, Ewald sums of magnetic dipoles: 1 s on 4 vCPUs (Intel Xeon).", "r²SCAN+SOC single point, 4 runs (12 atoms, 864 k-points): 2.0 to 6.3 min each on 16 vCPUs, summing to 14 min.", "Together these used 3.8 vCPU-hours."]}}